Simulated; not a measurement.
{"formula": "Ba3SrTa2O9", "space_group": "P6_3/mmc", "property": "barrier to an ion's migration", "of": {"ion": "Ba", "charge": 2, "mechanism": "vacancy", "path": "the easiest that leads in all three directions"}, "method": {"name": "r²SCAN in a supercell, on paths from nudged elastic bands in the learned potential PET-MAD", "program": "The DFT code, with UPET 0.3.1 and ASE 3.30 for the paths", "known_error": "For doubly charged ions in crystals without moments we have compared only four barriers with measurements, which plain r²SCAN missed by 0.1 to 0.3 eV, three of them too low."}, "notes": ["The barrier is the least energy, above the lowest form of one isolated vacancy, at which the hops that were found join into one network in three directions. The energy to make the vacancy, its binding to other defects, and zero-point motion are left out.", "The supercell has 90 atoms and repeats every 10.4 Å, with the crystal's lattice held. The vacancy is made by removing Ba²⁺, against a uniform background charge, so no polaron goes with it.", "The potential's own figures come from structures that the learned potential PET-MAD relaxed and DFT didn't. The potential was trained on r²SCAN, and has no notion of charge.", "Within one search, any second potential only recalculates the energies, with no atom moved, and its figures aren't given here.", "An element's sites are numbered in the order in which the structure lists them.", "The search follows a limited number of forms and hops, and can miss a lower path.", "Fixed settings of the search for hops, unless a run says otherwise: BFGS relaxes the defect's forms to 0.015 eV/Å or for 150 steps, whichever comes first. Each hop is first relaxed halfway along, in up to 5 of the roomiest ways past the atoms in between. Only hops that may bear on a barrier, and a few more, get a band, by one of those ways. Another way gets one only if its middle lies below that band's top, so a lower way can be missed. A band starts with 5 to 9 images between its ends, and has springs of 1 eV/Å² and the improved tangent. FIRE moves it to 0.3 eV/Å or for 25 steps, and then, with its top image climbing and looser limits for the others, to 0.04 eV/Å or for 80 steps. A band that passes a resting place is split there. A top image that hasn't settled is then moved on its own, by BFGS. A hop is given up if its ends relax to other places, if over 0.12 eV/Å is left on its top image, or if an atom jumps over 2.2 Å between images. In a larger cell BFGS relaxes each form and saddle to 0.01 eV/Å or for 110 steps, with a saddle kept from moving along its unstable mode, or along its band if none is found. It counts as lost there if its fastest atom's distance to one of its 4 nearest neighbours changes by over 0.3 Å. Any band still running 120 minutes into the search is stopped, and so is any relaxation at 180 minutes.", "Fixed settings of the denser bands in PET-MAD: up to 12 hops that still have no saddle, and may decide the easiest path or the barrier that was asked for, get such bands from two starts, and keep the lower. Those have 7 to 35 images between their ends, whatever number the run has set, and springs of 5 eV/Å². FIRE moves them whole for up to 250 steps, and only then do their top images climb, by BFGS. They are given up 220 minutes into the search, and in this potential the search's other two limits on time are 180 minutes longer than usual.", "Fixed settings of DFT's correction of a hop: it takes up to 10 quasi-Newton steps, which start from the potential's force constants and move no atom over 0.2 Å. They end once the next is predicted to change the energy by under 0.02 eV, or 0.06 after the last that is allowed, and that change is added. A saddle whose first forces reach 0.15 eV/Å (rms) is also tested by a step off it, if any step is left.", "The values leave out spin–orbit coupling.", "The remaining notes are on the crystal's structure and ground state.", "A real form can lie above another if it is made at high pressure or temperature. DFT can also misrank two forms, as r²SCAN puts rutile above anatase, and hcp Co above bcc.", "In a wide-gap oxide of Ti, V, Nb, Ta, Mo or W, the gap in r²SCAN is typically 0 to 15% below the measured edge of absorption, by our tests."], "caution": "Some of these results are doubtful; see the notes after them.", "values": {"barrier_in_all_three_directions_eV": 2.52, "hops_calculated_in_DFT": [{"between": "Ba2 and Ba2", "length_Å": 5.24, "saddle_above_the_lowest_form_eV": 2.52}], "neighbours_of_the_moving_ion": {"at_the_limiting_saddle": "4 O at 2.52 Å and 2 Sr at 3.07 to 3.48 Å", "nearest_other_atom_there": "O at 3.25 Å", "nearest_O_there_had_they_not_moved": "2.16 to 2.57 Å", "nearest_O_when_it_is_on_its_lattice_site": "9 at 2.78 to 3.03 Å"}, "by_the_learned_potential_alone": {"barrier_in_all_three_directions_without_size_correction_eV": null, "energies_along_the_limiting_hop_without_size_correction_eV": [0.0, 0.11, 0.38, 1.07, 2.01, 2.61, 2.09, 1.14, 0.4, 0.1, 0.0], "limiting_hop_bows_by_Å": 0.4}}, "structure": {"cell": {"a": 6.025, "c": 15.852}, "sites": [["Ba", "2b", 0, 0, 0.25], ["Ba", "4f", "1/3", "2/3", 0.1237], ["Sr", "2a", 0, 0, 0], ["Ta", "4f", "1/3", "2/3", 0.6564], ["O", "6h", 0.5178, 0.0356, 0.25], ["O", "12k", 0.1731, 0.3462, 0.6021]], "relaxed_in": "r²SCAN", "starting_structure": "a calculated one from the Materials Project"}, "ground_state": {"method": "r²SCAN", "program": "dft", "energy_above_hull_meV_per_atom": 15, "magnetic_order": "none"}, "notes_on_the_results": {"notes": ["In PET-MAD the perfect supercell is slightly unstable: relaxed from small random shifts, its atoms end up to 0.32 Å from their sites, and its energy falls by 7.7 meV per atom, or 0.70 eV in all. The hops are those of the distorted supercell, with one of each kind standing for the rest.", "As the potential relaxes it in this supercell, without DFT, the vacancy is lowest at Ba2. It is 0.66 eV higher at Ba1.", "For the vacancy, DFT's energy is that of a structure which the potential relaxed and DFT didn't, since DFT's forces on it were already small. The path also needs 1 other kind of hop, with a lower saddle, which this calculation left to the potential.", "The barrier isn't corrected for the strain between the defect and its periodic copies, which is often worth 0.1 eV. The potential's correction, from a cell of 270 atoms (18.1 Å), wasn't applied, since not every form and saddle could be followed into that cell. With the larger cell's energies, the potential's own barrier would go from 2.61 to 2.67 eV. No elastic band was run there, and its forms and saddles were only relaxed again, so one of them may have turned into another.", "On the potential's vacancy and saddle, r²SCAN found forces of 0.06 eV/Å (rms). Relaxing the saddle in r²SCAN moved atoms by up to 0.08 Å. That took 1 step for the saddle.", "Of 5 candidate hops, the potential has a finished band for 4. The search dropped 1 of the 5 beforehand, for lying over about 5 eV halfway or for sliding to another resting place. With no correction for the cell's size, it has the limiting hop's top at 2.61 eV. The lowest hops that this calculation left to the potential are one from Ba2 to Ba2, of 4.00 Å along c, with its top at 1.67 eV; one from Ba2 to Ba1, of 4.01 Å, at 2.02 eV; one from Ba2 to Ba2, of 6.02 Å along a, at 5.30 eV.", "The easiest path, which crosses the crystal in the ab plane, takes 2.03 eV, by a calculation that rests partly on structures which only the potential relaxed.", "The potential's own barrier has no value, since the vacancy's forms shift against each other by 0.22 eV between supercells of 90 and 270 atoms. Taken as they stand, its energies give 2.61 eV in this supercell.", "The remaining notes are on the crystal's structure and ground state.", "The crystal lies 15 meV per atom above another structure of this formula, a measured one (COD 2020162) in space group P6_3/m."]}, "run_times": {"this_property": ["The learned potential PET-MAD, relaxations and nudged elastic bands for a vacancy's hops, then single points of the smaller cell in PET-OMat (89 atoms, at least 4 paths, minima and saddles relaxed again with 269 atoms): 28 min on 16 vCPUs (AMD EPYC).", "The learned potential PET-MAD, finite-difference Hessian to precondition DFT's steps, 2 runs (89 atoms): 2.2 to 2.3 min each on 4 vCPUs (AMD EPYC).", "r²SCAN single point, 3 runs (89 atoms, 1 k-point, charged cell): 29 to 31 s each on 4 vCPUs (AMD EPYC), summing to 91 s.", "Together these used 7.8 vCPU-hours."]}}